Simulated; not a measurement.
{"material": "amorphous Al₀.₅Hf₀.₅O₁.₅N₀.₁₇ on GaN", "family": "amorphous insulators on GaN and silicon carbide", "design": {"channel": "GaN", "host": "Al", "guest": "Hf", "share": 0.5, "nitrogen": 0.1}, "what": "one periodic stack of amorphous Al₀.₅Hf₀.₅O₁.₅N₀.₁₇ and GaN(0001), with two interfaces", "formula": "Al22Ga120Hf22H18N128O74", "method": "Quenched from the melt with the learned potential PET-MAD, and partly relaxed in r²SCAN with the channel's inner planes held. The barriers use this stack's line-up, HSE06 edges for the channel, and dielectric-dependent PBE0 edges for the vibrating glass. The channel is two mirrored halves, whose backs are capped with hydrogen and face each other across a gap.", "check_against_measurements": {"summary": "Barriers for holes were compared with 18 photoemission values from three groups, mostly of simple oxides on GaN. A change of insulator within one group's values was 0.63 eV off, against 1.03 eV for predicting no change, but among the metal oxides alone it was hardly better than predicting no change. Barriers for electrons failed the same check (1.6 eV off, no better than no change), and oxynitrides, the interface's own dipole and the other properties are unchecked.", "properties": {"barrier for holes": {"bar": "missed, with an error in a change of 0.63 eV, where 0.5 was allowed and predicting no change gives 1.03", "least_change_taken_as_resolved": "0.65 eV"}}, "failed": {"barrier for electrons": "an error in a change of 1.63 eV, against a bar of 0.50 and 1.60 for predicting no change"}}, "known_limit": "Against 12 measured cases on GaN and SiC, ten of this method's conduction edges were within about 0.8 eV, as often high as low. MgO's was about 3 eV too low, and that of an oxide of Al and Ti 1.5 eV too high. So a change in the barrier for electrons between insulators was no better than predicting none.", "caveats": ["By our own rule, a cell is partly crystallised if its cations' strongest Bragg peak is over half a perfect crystal's. Glassy ones have 0.15 to 0.4 of it, and some lie between.", "The hybrid's gaps of these glasses can miss those of real films by about 2 eV either way. Silica's is 9.9 eV against a measured 8.9 (Afanas'ev and Stesmans, 2000), and MgO's barriers on GaN are 2.3 eV for holes and 0.1 for electrons, against a measured 1.2 and 2.8 (Supardan and colleagues, 2019)."], "against_photoemission": "This very pair wasn't compared. In the check's Al₂O₃ on GaN, the insulator's conduction edge over the channel's valence edge is 0.13 eV above the median of 3 series of measurements (whose values span 0.8 eV), and the barrier for holes is within 0.1 eV of the median of 2 series of measurements (whose values span 0.8 eV). In the check's Al₀.₆₄Ti₀.₃₆O₁.₆₈ on GaN, the insulator's conduction edge over the channel's valence edge is 1.55 eV above one group's measured value, and the barrier for holes is 0.66 eV above one group's measured value. In the check's HfO₂ on GaN, the barrier for holes is 0.31 eV above the median of 2 series of measurements (whose values span 1.3 eV). Nitrogen moves the valence edge, and this design may miss by another amount.", "quench_ps": 13.8, "partly_crystallised": false, "strongest_bragg_peak_of_the_cations": 0.239, "barriers_ev": {"electrons": 2.247, "holes": 0.345}, "r2scan_gap_at_one_k_point_ev": 1.672, "largest_force_left_ev_angstrom": 0.105, "structure_from_learned_potential": {"lattice_angstrom": [[9.567, 5.524, 0.0], [-9.567, 5.524, 0.0], [0.0, 0.0, 46.301]], "sites_fractional": [["Ga", 0.0088, 0.5122, 0.6049], ["Ga", 0.172, 0.8446, 0.6074], ["Ga", 0.01, 0.0132, 0.6064], ["Ga", 0.1742, 0.3454, 0.605], ["Ga", 0.3418, 0.6759, 0.6059], ["Ga", 0.3387, 0.1691, 0.604], ["Ga", 0.51, 0.5117, 0.6075], ["Ga", 0.6727, 0.8431, 0.6047], ["Ga", 0.5069, 0.0096, 0.6067], ["Ga", 0.6732, 0.3395, 0.604], ["Ga", 0.8362, 0.6708, 0.6058], ["Ga", 0.8443, 0.1786, 0.6051], ["N", 0.176, 0.6798, 0.5924], ["N", 0.3389, 0.0016, 0.5913], ["N", 0.1755, 0.1777, 0.5918], ["N", 0.3431, 0.5084, 0.5924], ["N", 0.5047, 0.8426, 0.592], ["N", 0.5052, 0.3414, 0.593], ["N", 0.6738, 0.6762, 0.592], ["N", 0.8424, 0.009, 0.5922], ["N", 0.673, 0.1722, 0.5914], ["N", 0.8382, 0.5067, 0.5912], ["N", 0.0032, 0.8414, 0.5933], ["N", 0.0082, 0.3445, 0.5908], ["Ga", 0.1682, 0.6689, 0.5501], ["Ga", 0.3339, 0.9989, 0.5495], ["Ga", 0.1674, 0.168, 0.5496], ["Ga", 0.3348, 0.501, 0.5501], ["Ga", 0.5, 0.8346, 0.5499], ["Ga", 0.5006, 0.3349, 0.55], ["Ga", 0.6676, 0.6676, 0.5498], ["Ga", 0.8348, 0.0011, 0.5499], ["Ga", 0.6671, 0.1666, 0.5496], ["Ga", 0.8342, 0.5009, 0.5494], ["Ga", 0.0006, 0.8344, 0.5504], ["Ga", 0.0009, 0.3346, 0.5493], ["N", 0.0, 0.5, 0.5361], ["N", 0.1667, 0.8333, 0.5361], ["N", 0.0, 0.0, 0.5361], ["N", 0.1667, 0.3333, 0.5361], ["N", 0.3333, 0.6667, 0.5361], ["N", 0.3333, 0.1667, 0.5361], ["N", 0.5, 0.5, 0.5361], ["N", 0.6667, 0.8333, 0.5361], ["N", 0.5, 0.0, 0.5361], ["N", 0.6667, 0.3333, 0.5361], ["N", 0.8333, 0.6667, 0.5361], ["N", 0.8333, 0.1667, 0.5361], ["Ga", 0.0, 0.5, 0.4938], ["Ga", 0.1667, 0.8333, 0.4938], ["Ga", 0.0, 0.0, 0.4938], ["Ga", 0.1667, 0.3333, 0.4938], ["Ga", 0.3333, 0.6667, 0.4938], ["Ga", 0.3333, 0.1667, 0.4938], ["Ga", 0.5, 0.5, 0.4938], ["Ga", 0.6667, 0.8333, 0.4938], ["Ga", 0.5, 0.0, 0.4938], ["Ga", 0.6667, 0.3333, 0.4938], ["Ga", 0.8333, 0.6667, 0.4938], ["Ga", 0.8333, 0.1667, 0.4938], ["N", 0.1667, 0.6667, 0.48], ["N", 0.3333, 1.0, 0.48], ["N", 0.1667, 0.1667, 0.48], ["N", 0.3333, 0.5, 0.48], ["N", 0.5, 0.8333, 0.48], ["N", 0.5, 0.3333, 0.48], ["N", 0.6667, 0.6667, 0.48], ["N", 0.8333, 1.0, 0.48], ["N", 0.6667, 0.1667, 0.48], ["N", 0.8333, 0.5, 0.48], ["N", 0.0, 0.8333, 0.48], ["N", 1.0, 0.3333, 0.48], ["Ga", 0.1667, 0.6667, 0.4377], ["Ga", 0.3333, 1.0, 0.4377], ["Ga", 0.1667, 0.1667, 0.4377], ["Ga", 0.3333, 0.5, 0.4377], ["Ga", 0.5, 0.8333, 0.4377], ["Ga", 0.5, 0.3333, 0.4377], ["Ga", 0.6667, 0.6667, 0.4377], ["Ga", 0.8333, 1.0, 0.4377], ["Ga", 0.6667, 0.1667, 0.4377], ["Ga", 0.8333, 0.5, 0.4377], ["Ga", 0.0, 0.8333, 0.4377], ["Ga", 1.0, 0.3333, 0.4377], ["N", 0.0, 0.5, 0.4239], ["N", 0.1667, 0.8333, 0.4239], ["N", 0.0, 0.0, 0.4239], ["N", 0.1667, 0.3333, 0.4239], ["N", 0.3333, 0.6667, 0.4239], ["N", 0.3333, 0.1667, 0.4239], ["N", 0.5, 0.5, 0.4239], ["N", 0.6667, 0.8333, 0.4239], ["N", 0.5, 0.0, 0.4239], ["N", 0.6667, 0.3333, 0.4239], ["N", 0.8333, 0.6667, 0.4239], ["N", 0.8333, 0.1667, 0.4239], ["Ga", 0.0, 0.5, 0.3816], ["Ga", 0.1667, 0.8333, 0.3816], ["Ga", 0.0, 0.0, 0.3816], ["Ga", 0.1667, 0.3333, 0.3816], ["Ga", 0.3333, 0.6667, 0.3816], ["Ga", 0.3333, 0.1667, 0.3816], ["Ga", 0.5, 0.5, 0.3816], ["Ga", 0.6667, 0.8333, 0.3816], ["Ga", 0.5, 0.0, 0.3816], ["Ga", 0.6667, 0.3333, 0.3816], ["Ga", 0.8333, 0.6667, 0.3816], ["Ga", 0.8333, 0.1667, 0.3816], ["N", 0.1667, 0.6667, 0.3678], ["N", 0.3333, 1.0, 0.3678], ["N", 0.1667, 0.1667, 0.3678], ["N", 0.3333, 0.5, 0.3678], ["N", 0.5, 0.8333, 0.3678], ["N", 0.5, 0.3333, 0.3678], ["N", 0.6667, 0.6667, 0.3678], ["N", 0.8333, 1.0, 0.3678], ["N", 0.6667, 0.1667, 0.3678], ["N", 0.8333, 0.5, 0.3678], ["N", 0.0, 0.8333, 0.3678], ["N", 1.0, 0.3333, 0.3678], ["H", 0.3333, 1.0, 0.3458], ["H", 0.1667, 0.1667, 0.3458], ["H", 0.3333, 0.5, 0.3458], ["H", 0.5, 0.8333, 0.3458], ["H", 0.6667, 0.6667, 0.3458], ["H", 0.6667, 0.1667, 0.3458], ["H", 0.8333, 0.5, 0.3458], ["H", 0.0, 0.8333, 0.3458], ["H", 1.0, 0.3333, 0.3458], ["Ga", 0.9947, 0.4932, 0.9994], ["Ga", 0.16, 0.8261, 0.9993], ["Ga", 0.9919, 0.9941, 0.0009], ["Ga", 0.1589, 0.3299, 0.0014], ["Ga", 0.3241, 0.6565, 0.9996], ["Ga", 0.3249, 0.1592, 0.0015], ["Ga", 0.4941, 0.4915, 0.0013], ["Ga", 0.6554, 0.8231, 0.9983], ["Ga", 0.4951, 0.9939, 0.0009], ["Ga", 0.6594, 0.325, 0.9994], ["Ga", 0.827, 0.661, 0.9999], ["Ga", 0.8247, 0.1601, 0.9996], ["N", 0.1596, 0.6598, 0.0139], ["N", 0.3263, 0.9933, 0.014], ["N", 0.1576, 0.1617, 0.0143], ["N", 0.3293, 0.4947, 0.0143], ["N", 0.4928, 0.8234, 0.0135], ["N", 0.4942, 0.3249, 0.0143], ["N", 0.6613, 0.6604, 0.0134], ["N", 0.8229, 0.9913, 0.0128], ["N", 0.6595, 0.1613, 0.0143], ["N", 0.8281, 0.495, 0.0127], ["N", 0.9936, 0.827, 0.0138], ["N", 0.9921, 0.3275, 0.0141], ["Ga", 0.1659, 0.6659, 0.0559], ["Ga", 0.3325, 0.9989, 0.0561], ["Ga", 0.1655, 0.1662, 0.0564], ["Ga", 0.3331, 0.5, 0.0563], ["Ga", 0.4995, 0.8317, 0.0558], ["Ga", 0.4998, 0.3322, 0.0563], ["Ga", 0.6665, 0.6665, 0.0559], ["Ga", 0.8316, 0.9989, 0.0555], ["Ga", 0.6659, 0.1663, 0.0561], ["Ga", 0.8331, 0.4995, 0.0556], ["Ga", 0.9996, 0.8324, 0.056], ["Ga", 0.9988, 0.3328, 0.0561], ["N", 0.0, 0.5, 0.0699], ["N", 0.1667, 0.8333, 0.0699], ["N", 0.0, 0.0, 0.0699], ["N", 0.1667, 0.3333, 0.0699], ["N", 0.3333, 0.6667, 0.0699], ["N", 0.3333, 0.1667, 0.0699], ["N", 0.5, 0.5, 0.0699], ["N", 0.6667, 0.8333, 0.0699], ["N", 0.5, 0.0, 0.0699], ["N", 0.6667, 0.3333, 0.0699], ["N", 0.8333, 0.6667, 0.0699], ["N", 0.8333, 0.1667, 0.0699], ["Ga", 0.0, 0.5, 0.1122], ["Ga", 0.1667, 0.8333, 0.1122], ["Ga", 0.0, 0.0, 0.1122], ["Ga", 0.1667, 0.3333, 0.1122], ["Ga", 0.3333, 0.6667, 0.1122], ["Ga", 0.3333, 0.1667, 0.1122], ["Ga", 0.5, 0.5, 0.1122], ["Ga", 0.6667, 0.8333, 0.1122], ["Ga", 0.5, 0.0, 0.1122], ["Ga", 0.6667, 0.3333, 0.1122], ["Ga", 0.8333, 0.6667, 0.1122], ["Ga", 0.8333, 0.1667, 0.1122], ["N", 0.1667, 0.6667, 0.126], ["N", 0.3333, 1.0, 0.126], ["N", 0.1667, 0.1667, 0.126], ["N", 0.3333, 0.5, 0.126], ["N", 0.5, 0.8333, 0.126], ["N", 0.5, 0.3333, 0.126], ["N", 0.6667, 0.6667, 0.126], ["N", 0.8333, 1.0, 0.126], ["N", 0.6667, 0.1667, 0.126], ["N", 0.8333, 0.5, 0.126], ["N", 0.0, 0.8333, 0.126], ["N", 1.0, 0.3333, 0.126], ["Ga", 0.1667, 0.6667, 0.1683], ["Ga", 0.3333, 1.0, 0.1683], ["Ga", 0.1667, 0.1667, 0.1683], ["Ga", 0.3333, 0.5, 0.1683], ["Ga", 0.5, 0.8333, 0.1683], ["Ga", 0.5, 0.3333, 0.1683], ["Ga", 0.6667, 0.6667, 0.1683], ["Ga", 0.8333, 1.0, 0.1683], ["Ga", 0.6667, 0.1667, 0.1683], ["Ga", 0.8333, 0.5, 0.1683], ["Ga", 0.0, 0.8333, 0.1683], ["Ga", 1.0, 0.3333, 0.1683], ["N", 0.0, 0.5, 0.1821], ["N", 0.1667, 0.8333, 0.1821], ["N", 0.0, 0.0, 0.1821], ["N", 0.1667, 0.3333, 0.1821], ["N", 0.3333, 0.6667, 0.1821], ["N", 0.3333, 0.1667, 0.1821], ["N", 0.5, 0.5, 0.1821], ["N", 0.6667, 0.8333, 0.1821], ["N", 0.5, 0.0, 0.1821], ["N", 0.6667, 0.3333, 0.1821], ["N", 0.8333, 0.6667, 0.1821], ["N", 0.8333, 0.1667, 0.1821], ["Ga", 0.0, 0.5, 0.2244], ["Ga", 0.1667, 0.8333, 0.2244], ["Ga", 0.0, 0.0, 0.2244], ["Ga", 0.1667, 0.3333, 0.2244], ["Ga", 0.3333, 0.6667, 0.2244], ["Ga", 0.3333, 0.1667, 0.2244], ["Ga", 0.5, 0.5, 0.2244], ["Ga", 0.6667, 0.8333, 0.2244], ["Ga", 0.5, 0.0, 0.2244], ["Ga", 0.6667, 0.3333, 0.2244], ["Ga", 0.8333, 0.6667, 0.2244], ["Ga", 0.8333, 0.1667, 0.2244], ["N", 0.1667, 0.6667, 0.2382], ["N", 0.3333, 1.0, 0.2382], ["N", 0.1667, 0.1667, 0.2382], ["N", 0.3333, 0.5, 0.2382], ["N", 0.5, 0.8333, 0.2382], ["N", 0.5, 0.3333, 0.2382], ["N", 0.6667, 0.6667, 0.2382], ["N", 0.8333, 1.0, 0.2382], ["N", 0.6667, 0.1667, 0.2382], ["N", 0.8333, 0.5, 0.2382], ["N", 0.0, 0.8333, 0.2382], ["N", 1.0, 0.3333, 0.2382], ["H", 0.3333, 1.0, 0.2602], ["H", 0.1667, 0.1667, 0.2602], ["H", 0.3333, 0.5, 0.2602], ["H", 0.5, 0.8333, 0.2602], ["H", 0.6667, 0.6667, 0.2602], ["H", 0.6667, 0.1667, 0.2602], ["H", 0.8333, 0.5, 0.2602], ["H", 0.0, 0.8333, 0.2602], ["H", 1.0, 0.3333, 0.2602], ["Hf", 0.3223, 0.628, 0.7246], ["O", 0.8066, 0.9894, 0.7989], ["Al", 0.8308, 0.8299, 0.9433], ["O", 0.1464, 0.5416, 0.6971], ["Al", 0.1761, 0.0268, 0.6664], ["N", 0.9284, 0.0059, 0.7441], ["O", 0.4442, 0.7895, 0.6996], ["Al", 0.8523, 0.0943, 0.7668], ["O", 0.4874, 0.4612, 0.9616], ["O", 0.5617, 0.5876, 0.9076], ["O", 0.1558, 0.3614, 0.6455], ["O", 0.7271, 0.4655, 0.749], ["Hf", 0.9729, 0.038, 0.8277], ["Hf", 0.3061, 0.3196, 0.9384], ["Hf", 0.6124, 0.8107, 0.7825], ["Hf", 0.0863, 0.2624, 0.8831], ["Al", 0.0214, 0.2001, 0.6612], ["O", 0.0694, 0.9738, 0.6985], ["Al", 0.416, 0.5986, 0.8214], ["O", 0.4128, 0.5889, 0.8593], ["O", 0.6002, 0.4069, 0.6928], ["O", 0.2692, 0.3107, 0.8625], ["Hf", 0.2738, 0.6493, 0.878], ["O", 0.0558, 0.0696, 0.646], ["O", 0.6574, 0.7927, 0.9577], ["O", 0.6827, 0.333, 0.6447], ["O", 0.9765, 0.5089, 0.745], ["Hf", 0.869, 0.8282, 0.8787], ["O", 0.288, 0.1534, 0.962], ["N", 0.8454, 0.3708, 0.696], ["O", 0.8159, 0.6637, 0.9571], ["O", 0.2503, 0.7913, 0.8585], ["Al", 0.3496, 0.2607, 0.7707], ["O", 0.1142, 0.4744, 0.8617], ["Hf", 0.9912, 0.6564, 0.9318], ["O", 0.7036, 0.9999, 0.6948], ["N", 0.1509, 0.8174, 0.9583], ["O", 0.0375, 0.5762, 0.7979], ["Al", 0.6338, 0.544, 0.7713], ["O", 0.3193, 0.9855, 0.9146], ["Al", 0.0039, 0.6804, 0.6614], ["N", 0.016, 0.5258, 0.6457], ["O", 0.1542, 0.6335, 0.9142], ["Al", 0.1447, 0.4782, 0.9381], ["O", 0.5524, 0.5517, 0.6463], ["O", 0.7095, 0.7094, 0.6927], ["O", 0.8231, 0.2022, 0.7411], ["O", 0.8041, 0.6291, 0.868], ["O", 0.2771, 0.8811, 0.8024], ["O", 0.9812, 0.0437, 0.8722], ["Hf", 0.8674, 0.814, 0.7275], ["Hf", 0.4012, 0.3638, 0.7119], ["O", 0.2956, 0.6408, 0.9595], ["Hf", 0.147, 0.9879, 0.9349], ["O", 0.6464, 0.9686, 0.7563], ["O", 0.1874, 0.4308, 0.746], ["N", 0.8556, 0.19, 0.6465], ["Al", 0.8959, 0.5639, 0.7724], ["Al", 0.7084, 0.3634, 0.7184], ["O", 0.2366, 0.2718, 0.7966], ["O", 0.4735, 0.4177, 0.753], ["O", 0.8181, 0.384, 0.8373], ["O", 0.7679, 0.56, 0.7975], ["Al", 0.6879, 0.5698, 0.6697], ["Al", 0.0574, 0.6785, 0.7291], ["Hf", 0.5278, 0.7098, 0.675], ["O", 0.8542, 0.8438, 0.8361], ["O", 0.5814, 0.1693, 0.7116], ["Al", 0.1786, 0.525, 0.6605], ["O", 0.2452, 0.2059, 0.739], ["Hf", 0.3335, 0.8258, 0.9395], ["O", 0.9953, 0.3312, 0.9139], ["Al", 0.6938, 0.0289, 0.6594], ["Al", 0.1655, 0.3695, 0.7814], ["O", 0.1705, 0.357, 0.9616], ["Al", 0.2612, 0.9297, 0.837], ["Hf", 0.3428, 0.2259, 0.8319], ["O", 0.6998, 0.7176, 0.7558], ["O", 0.4579, 0.7718, 0.8128], ["Hf", 0.99, 0.3641, 0.7217], ["N", 0.3945, 0.5251, 0.697], ["O", 0.5437, 0.0448, 0.648], ["O", 0.9883, 0.2257, 0.8425], ["O", 0.9949, 0.4863, 0.9581], ["O", 0.6665, 0.3366, 0.9592], ["O", 0.2231, 0.7357, 0.744], ["O", 0.162, 0.027, 0.8299], ["Al", 0.4322, 0.4555, 0.8807], ["O", 0.3396, 0.1182, 0.6418], ["O", 0.9769, 0.9674, 0.9606], ["Hf", 0.635, 0.4695, 0.9327], ["O", 0.9842, 0.2719, 0.7873], ["O", 0.6549, 0.1839, 0.9044], ["O", 0.1354, 0.8511, 0.6481], ["O", 0.5222, 0.4002, 0.8511], ["O", 0.9625, 0.7319, 0.7527], ["O", 0.5453, 0.5917, 0.8005], ["Hf", 0.5095, 0.1915, 0.6703], ["Hf", 0.9978, 0.404, 0.8257], ["N", 0.9891, 0.8229, 0.9122], ["O", 0.4449, 0.2314, 0.7964], ["O", 0.4206, 0.7007, 0.762], ["O", 0.4811, 0.9629, 0.9622], ["O", 0.6568, 0.8659, 0.6437], ["O", 0.2661, 0.4467, 0.9091], ["O", 0.8096, 0.1693, 0.9611], ["O", 0.342, 0.6551, 0.6458], ["O", 0.3959, 0.0936, 0.8541], ["O", 0.838, 0.644, 0.6463], ["Al", 0.0793, 0.1066, 0.7216], ["O", 0.1562, 0.1606, 0.9144], ["Hf", 0.7235, 0.4938, 0.8383], ["Hf", 0.4707, 0.1514, 0.8951], ["Al", 0.8532, 0.3576, 0.6583], ["O", 0.9828, 0.6963, 0.6977], ["O", 0.7541, 0.8502, 0.9094], ["Hf", 0.2602, 0.7134, 0.7872], ["Hf", 0.8103, 0.2953, 0.9326], ["Al", 0.6649, 0.0669, 0.7245], ["O", 0.4422, 0.7735, 0.9087], ["Al", 0.5769, 0.7451, 0.9213], ["N", 0.4634, 0.323, 0.9088], ["O", 0.816, 0.4853, 0.9164], ["O", 0.2375, 0.5146, 0.8063], ["O", 0.3354, 0.1837, 0.6885], ["O", 0.0534, 0.2271, 0.6986]]}, "structure_after_r2scan": {"lattice_angstrom": [[9.567, 5.524, 0.0], [-9.567, 5.524, 0.0], [0.0, 0.0, 46.301]], "sites_fractional": [["Ga", 0.0089, 0.511, 0.6052], ["Ga", 0.1725, 0.8433, 0.6077], ["Ga", 0.0101, 0.0118, 0.6067], ["Ga", 0.1744, 0.344, 0.6053], ["Ga", 0.3422, 0.6746, 0.6062], ["Ga", 0.3392, 0.1687, 0.6044], ["Ga", 0.5103, 0.51, 0.6075], ["Ga", 0.6734, 0.8423, 0.6051], ["Ga", 0.5073, 0.0086, 0.6071], ["Ga", 0.6733, 0.3383, 0.6044], ["Ga", 0.8366, 0.6698, 0.6062], ["Ga", 0.8444, 0.1777, 0.6054], ["N", 0.1764, 0.6789, 0.5925], ["N", 0.3393, 0.001, 0.5916], ["N", 0.1756, 0.1766, 0.5919], ["N", 0.3433, 0.5073, 0.5925], ["N", 0.5053, 0.8417, 0.5923], ["N", 0.5058, 0.3403, 0.5929], ["N", 0.6744, 0.6756, 0.5922], ["N", 0.8429, 0.0082, 0.5923], ["N", 0.673, 0.1713, 0.5916], ["N", 0.8384, 0.5059, 0.5913], ["N", 0.0039, 0.8405, 0.5934], ["N", 0.0087, 0.3437, 0.5909], ["Ga", 0.1683, 0.6689, 0.5503], ["Ga", 0.334, 0.9988, 0.5498], ["Ga", 0.1675, 0.1681, 0.5498], ["Ga", 0.3348, 0.5008, 0.5502], ["Ga", 0.5001, 0.8347, 0.5501], ["Ga", 0.5007, 0.3348, 0.5502], ["Ga", 0.6678, 0.6677, 0.5501], ["Ga", 0.8349, 0.0011, 0.5501], ["Ga", 0.6671, 0.1665, 0.5498], ["Ga", 0.8342, 0.5008, 0.5496], ["Ga", 0.0005, 0.8343, 0.5506], ["Ga", 0.0009, 0.3346, 0.5495], ["N", 0.0, 0.5, 0.5361], ["N", 0.1667, 0.8333, 0.5361], ["N", 0.0, 0.0, 0.5361], ["N", 0.1667, 0.3333, 0.5361], ["N", 0.3333, 0.6667, 0.5361], ["N", 0.3333, 0.1667, 0.5361], ["N", 0.5, 0.5, 0.5361], ["N", 0.6667, 0.8333, 0.5361], ["N", 0.5, 0.0, 0.5361], ["N", 0.6667, 0.3333, 0.5361], ["N", 0.8333, 0.6667, 0.5361], ["N", 0.8333, 0.1667, 0.5361], ["Ga", 0.0, 0.5, 0.4938], ["Ga", 0.1667, 0.8333, 0.4938], ["Ga", 0.0, 0.0, 0.4938], ["Ga", 0.1667, 0.3333, 0.4938], ["Ga", 0.3333, 0.6667, 0.4938], ["Ga", 0.3333, 0.1667, 0.4938], ["Ga", 0.5, 0.5, 0.4938], ["Ga", 0.6667, 0.8333, 0.4938], ["Ga", 0.5, 0.0, 0.4938], ["Ga", 0.6667, 0.3333, 0.4938], ["Ga", 0.8333, 0.6667, 0.4938], ["Ga", 0.8333, 0.1667, 0.4938], ["N", 0.1667, 0.6667, 0.48], ["N", 0.3333, 1.0, 0.48], ["N", 0.1667, 0.1667, 0.48], ["N", 0.3333, 0.5, 0.48], ["N", 0.5, 0.8333, 0.48], ["N", 0.5, 0.3333, 0.48], ["N", 0.6667, 0.6667, 0.48], ["N", 0.8333, 1.0, 0.48], ["N", 0.6667, 0.1667, 0.48], ["N", 0.8333, 0.5, 0.48], ["N", 0.0, 0.8333, 0.48], ["N", 1.0, 0.3333, 0.48], ["Ga", 0.1667, 0.6667, 0.4377], ["Ga", 0.3333, 1.0, 0.4377], ["Ga", 0.1667, 0.1667, 0.4377], ["Ga", 0.3333, 0.5, 0.4377], ["Ga", 0.5, 0.8333, 0.4377], ["Ga", 0.5, 0.3333, 0.4377], ["Ga", 0.6667, 0.6667, 0.4377], ["Ga", 0.8333, 1.0, 0.4377], ["Ga", 0.6667, 0.1667, 0.4377], ["Ga", 0.8333, 0.5, 0.4377], ["Ga", 0.0, 0.8333, 0.4377], ["Ga", 1.0, 0.3333, 0.4377], ["N", 0.0, 0.5, 0.4239], ["N", 0.1667, 0.8333, 0.4239], ["N", 0.0, 0.0, 0.4239], ["N", 0.1667, 0.3333, 0.4239], ["N", 0.3333, 0.6667, 0.4239], ["N", 0.3333, 0.1667, 0.4239], ["N", 0.5, 0.5, 0.4239], ["N", 0.6667, 0.8333, 0.4239], ["N", 0.5, 0.0, 0.4239], ["N", 0.6667, 0.3333, 0.4239], ["N", 0.8333, 0.6667, 0.4239], ["N", 0.8333, 0.1667, 0.4239], ["Ga", 0.0, 0.5, 0.3816], ["Ga", 0.1667, 0.8333, 0.3816], ["Ga", 0.0, 0.0, 0.3816], ["Ga", 0.1667, 0.3333, 0.3816], ["Ga", 0.3333, 0.6667, 0.3816], ["Ga", 0.3333, 0.1667, 0.3816], ["Ga", 0.5, 0.5, 0.3816], ["Ga", 0.6667, 0.8333, 0.3816], ["Ga", 0.5, 0.0, 0.3816], ["Ga", 0.6667, 0.3333, 0.3816], ["Ga", 0.8333, 0.6667, 0.3816], ["Ga", 0.8333, 0.1667, 0.3816], ["N", 0.1667, 0.6667, 0.3678], ["N", 0.3333, 1.0, 0.3678], ["N", 0.1667, 0.1667, 0.3678], ["N", 0.3333, 0.5, 0.3678], ["N", 0.5, 0.8333, 0.3678], ["N", 0.5, 0.3333, 0.3678], ["N", 0.6667, 0.6667, 0.3678], ["N", 0.8333, 1.0, 0.3678], ["N", 0.6667, 0.1667, 0.3678], ["N", 0.8333, 0.5, 0.3678], ["N", 0.0, 0.8333, 0.3678], ["N", 1.0, 0.3333, 0.3678], ["H", 0.3333, 1.0, 0.3458], ["H", 0.1667, 0.1667, 0.3458], ["H", 0.3333, 0.5, 0.3458], ["H", 0.5, 0.8333, 0.3458], ["H", 0.6667, 0.6667, 0.3458], ["H", 0.6667, 0.1667, 0.3458], ["H", 0.8333, 0.5, 0.3458], ["H", 0.0, 0.8333, 0.3458], ["H", 1.0, 0.3333, 0.3458], ["Ga", 0.9951, 0.4936, 0.9994], ["Ga", 0.1601, 0.8259, 0.999], ["Ga", 0.9919, 0.9939, 0.0009], ["Ga", 0.1591, 0.33, 0.0015], ["Ga", 0.3243, 0.6569, 0.9997], ["Ga", 0.3248, 0.1595, 0.0016], ["Ga", 0.4942, 0.4916, 0.0013], ["Ga", 0.6563, 0.8229, 0.998], ["Ga", 0.495, 0.9934, 0.0011], ["Ga", 0.6598, 0.325, 0.9997], ["Ga", 0.8272, 0.6611, 0.9998], ["Ga", 0.8249, 0.1601, 0.9998], ["N", 0.16, 0.6599, 0.014], ["N", 0.3264, 0.9936, 0.014], ["N", 0.1573, 0.1618, 0.0144], ["N", 0.3298, 0.495, 0.0144], ["N", 0.4937, 0.8232, 0.0136], ["N", 0.4942, 0.325, 0.0144], ["N", 0.6615, 0.6603, 0.0135], ["N", 0.823, 0.9912, 0.013], ["N", 0.6595, 0.161, 0.0144], ["N", 0.8286, 0.4953, 0.0129], ["N", 0.9937, 0.827, 0.0139], ["N", 0.9922, 0.3278, 0.0142], ["Ga", 0.1659, 0.666, 0.0558], ["Ga", 0.3324, 0.9989, 0.056], ["Ga", 0.1653, 0.1662, 0.0563], ["Ga", 0.3332, 0.5001, 0.0562], ["Ga", 0.4995, 0.8316, 0.0557], ["Ga", 0.4997, 0.3322, 0.0562], ["Ga", 0.6665, 0.6665, 0.0558], ["Ga", 0.8315, 0.9988, 0.0555], ["Ga", 0.6658, 0.1662, 0.0561], ["Ga", 0.8332, 0.4997, 0.0555], ["Ga", 0.9996, 0.8323, 0.0559], ["Ga", 0.9988, 0.333, 0.0561], ["N", 0.0, 0.5, 0.0699], ["N", 0.1667, 0.8333, 0.0699], ["N", 0.0, 0.0, 0.0699], ["N", 0.1667, 0.3333, 0.0699], ["N", 0.3333, 0.6667, 0.0699], ["N", 0.3333, 0.1667, 0.0699], ["N", 0.5, 0.5, 0.0699], ["N", 0.6667, 0.8333, 0.0699], ["N", 0.5, 0.0, 0.0699], ["N", 0.6667, 0.3333, 0.0699], ["N", 0.8333, 0.6667, 0.0699], ["N", 0.8333, 0.1667, 0.0699], ["Ga", 0.0, 0.5, 0.1122], ["Ga", 0.1667, 0.8333, 0.1122], ["Ga", 0.0, 0.0, 0.1122], ["Ga", 0.1667, 0.3333, 0.1122], ["Ga", 0.3333, 0.6667, 0.1122], ["Ga", 0.3333, 0.1667, 0.1122], ["Ga", 0.5, 0.5, 0.1122], ["Ga", 0.6667, 0.8333, 0.1122], ["Ga", 0.5, 0.0, 0.1122], ["Ga", 0.6667, 0.3333, 0.1122], ["Ga", 0.8333, 0.6667, 0.1122], ["Ga", 0.8333, 0.1667, 0.1122], ["N", 0.1667, 0.6667, 0.126], ["N", 0.3333, 1.0, 0.126], ["N", 0.1667, 0.1667, 0.126], ["N", 0.3333, 0.5, 0.126], ["N", 0.5, 0.8333, 0.126], ["N", 0.5, 0.3333, 0.126], ["N", 0.6667, 0.6667, 0.126], ["N", 0.8333, 1.0, 0.126], ["N", 0.6667, 0.1667, 0.126], ["N", 0.8333, 0.5, 0.126], ["N", 0.0, 0.8333, 0.126], ["N", 1.0, 0.3333, 0.126], ["Ga", 0.1667, 0.6667, 0.1683], ["Ga", 0.3333, 1.0, 0.1683], ["Ga", 0.1667, 0.1667, 0.1683], ["Ga", 0.3333, 0.5, 0.1683], ["Ga", 0.5, 0.8333, 0.1683], ["Ga", 0.5, 0.3333, 0.1683], ["Ga", 0.6667, 0.6667, 0.1683], ["Ga", 0.8333, 1.0, 0.1683], ["Ga", 0.6667, 0.1667, 0.1683], ["Ga", 0.8333, 0.5, 0.1683], ["Ga", 0.0, 0.8333, 0.1683], ["Ga", 1.0, 0.3333, 0.1683], ["N", 0.0, 0.5, 0.1821], ["N", 0.1667, 0.8333, 0.1821], ["N", 0.0, 0.0, 0.1821], ["N", 0.1667, 0.3333, 0.1821], ["N", 0.3333, 0.6667, 0.1821], ["N", 0.3333, 0.1667, 0.1821], ["N", 0.5, 0.5, 0.1821], ["N", 0.6667, 0.8333, 0.1821], ["N", 0.5, 0.0, 0.1821], ["N", 0.6667, 0.3333, 0.1821], ["N", 0.8333, 0.6667, 0.1821], ["N", 0.8333, 0.1667, 0.1821], ["Ga", 0.0, 0.5, 0.2244], ["Ga", 0.1667, 0.8333, 0.2244], ["Ga", 0.0, 0.0, 0.2244], ["Ga", 0.1667, 0.3333, 0.2244], ["Ga", 0.3333, 0.6667, 0.2244], ["Ga", 0.3333, 0.1667, 0.2244], ["Ga", 0.5, 0.5, 0.2244], ["Ga", 0.6667, 0.8333, 0.2244], ["Ga", 0.5, 0.0, 0.2244], ["Ga", 0.6667, 0.3333, 0.2244], ["Ga", 0.8333, 0.6667, 0.2244], ["Ga", 0.8333, 0.1667, 0.2244], ["N", 0.1667, 0.6667, 0.2382], ["N", 0.3333, 1.0, 0.2382], ["N", 0.1667, 0.1667, 0.2382], ["N", 0.3333, 0.5, 0.2382], ["N", 0.5, 0.8333, 0.2382], ["N", 0.5, 0.3333, 0.2382], ["N", 0.6667, 0.6667, 0.2382], ["N", 0.8333, 1.0, 0.2382], ["N", 0.6667, 0.1667, 0.2382], ["N", 0.8333, 0.5, 0.2382], ["N", 0.0, 0.8333, 0.2382], ["N", 1.0, 0.3333, 0.2382], ["H", 0.3333, 1.0, 0.2602], ["H", 0.1667, 0.1667, 0.2602], ["H", 0.3333, 0.5, 0.2602], ["H", 0.5, 0.8333, 0.2602], ["H", 0.6667, 0.6667, 0.2602], ["H", 0.6667, 0.1667, 0.2602], ["H", 0.8333, 0.5, 0.2602], ["H", 0.0, 0.8333, 0.2602], ["H", 1.0, 0.3333, 0.2602], ["Hf", 0.3236, 0.6263, 0.7249], ["O", 0.805, 0.9884, 0.7993], ["Al", 0.8334, 0.8279, 0.9426], ["O", 0.1479, 0.5377, 0.6971], ["Al", 0.1772, 0.0255, 0.6667], ["N", 0.9293, 0.0019, 0.7449], ["O", 0.447, 0.7857, 0.6997], ["Al", 0.8528, 0.0914, 0.7672], ["O", 0.4875, 0.4603, 0.9617], ["O", 0.5641, 0.5862, 0.9076], ["O", 0.1553, 0.3588, 0.6458], ["O", 0.729, 0.4644, 0.7493], ["Hf", 0.9726, 0.0355, 0.8277], ["Hf", 0.3058, 0.321, 0.9381], ["Hf", 0.6141, 0.8096, 0.7826], ["Hf", 0.0876, 0.2615, 0.883], ["Al", 0.0209, 0.1971, 0.6614], ["O", 0.0698, 0.9722, 0.6987], ["Al", 0.4179, 0.5964, 0.8214], ["O", 0.4154, 0.5854, 0.8594], ["O", 0.6003, 0.4042, 0.693], ["O", 0.2719, 0.3084, 0.8631], ["Hf", 0.2758, 0.6452, 0.8781], ["O", 0.055, 0.0667, 0.6462], ["O", 0.6596, 0.791, 0.9577], ["O", 0.6832, 0.3323, 0.645], ["O", 0.9777, 0.5072, 0.7453], ["Hf", 0.8691, 0.8281, 0.8787], ["O", 0.2857, 0.1543, 0.9624], ["N", 0.8455, 0.3684, 0.6962], ["O", 0.8156, 0.6611, 0.9576], ["O", 0.2509, 0.7883, 0.8591], ["Al", 0.3504, 0.2569, 0.771], ["O", 0.1159, 0.4707, 0.8619], ["Hf", 0.9908, 0.6543, 0.9314], ["O", 0.7074, 0.0043, 0.6953], ["N", 0.1499, 0.8157, 0.9582], ["O", 0.0381, 0.5731, 0.7983], ["Al", 0.6355, 0.5421, 0.7716], ["O", 0.3199, 0.9869, 0.9149], ["Al", 0.0052, 0.6798, 0.6619], ["N", 0.0168, 0.5248, 0.6461], ["O", 0.1541, 0.6319, 0.9141], ["Al", 0.144, 0.4774, 0.9381], ["O", 0.5525, 0.5465, 0.6464], ["O", 0.7108, 0.7064, 0.6927], ["O", 0.8265, 0.2022, 0.7419], ["O", 0.8144, 0.63, 0.8677], ["O", 0.2767, 0.8771, 0.8027], ["O", 0.9858, 0.0411, 0.8723], ["Hf", 0.8694, 0.8113, 0.7278], ["Hf", 0.4011, 0.3593, 0.7126], ["O", 0.294, 0.6413, 0.9599], ["Hf", 0.1468, 0.9886, 0.9349], ["O", 0.6467, 0.9679, 0.7565], ["O", 0.1877, 0.4288, 0.7464], ["N", 0.856, 0.1887, 0.6468], ["Al", 0.8977, 0.5617, 0.7729], ["Al", 0.7095, 0.3621, 0.7188], ["O", 0.2407, 0.2725, 0.7971], ["O", 0.4749, 0.4138, 0.7533], ["O", 0.8201, 0.3809, 0.8379], ["O", 0.7698, 0.5581, 0.7978], ["Al", 0.6883, 0.5667, 0.6699], ["Al", 0.0581, 0.6773, 0.7296], ["Hf", 0.5273, 0.7046, 0.6751], ["O", 0.8494, 0.8428, 0.8362], ["O", 0.5821, 0.1686, 0.7128], ["Al", 0.1787, 0.5228, 0.6605], ["O", 0.2437, 0.2025, 0.7398], ["Hf", 0.3337, 0.8255, 0.939], ["O", 0.9956, 0.3294, 0.9144], ["Al", 0.6941, 0.0273, 0.6599], ["Al", 0.1674, 0.3678, 0.7817], ["O", 0.1712, 0.3581, 0.962], ["Al", 0.2613, 0.926, 0.8372], ["Hf", 0.3444, 0.2229, 0.8319], ["O", 0.702, 0.7159, 0.756], ["O", 0.4594, 0.7692, 0.8131], ["Hf", 0.9918, 0.3631, 0.722], ["N", 0.3982, 0.5229, 0.6979], ["O", 0.5436, 0.043, 0.6483], ["O", 0.9842, 0.2209, 0.8435], ["O", 0.9946, 0.4858, 0.9585], ["O", 0.6679, 0.3363, 0.9598], ["O", 0.2232, 0.7326, 0.7443], ["O", 0.1626, 0.0233, 0.8304], ["Al", 0.4383, 0.4531, 0.8802], ["O", 0.3409, 0.1228, 0.6423], ["O", 0.9764, 0.9655, 0.961], ["Hf", 0.6355, 0.4673, 0.933], ["O", 0.9868, 0.2687, 0.7882], ["O", 0.6524, 0.1801, 0.9052], ["O", 0.1378, 0.8501, 0.6484], ["O", 0.5267, 0.3964, 0.8516], ["O", 0.9645, 0.7304, 0.7534], ["O", 0.547, 0.5891, 0.8007], ["Hf", 0.5112, 0.1896, 0.6712], ["Hf", 0.9981, 0.3995, 0.8259], ["N", 0.9844, 0.8218, 0.9136], ["O", 0.4452, 0.2265, 0.7966], ["O", 0.4223, 0.6991, 0.7621], ["O", 0.4779, 0.9588, 0.9627], ["O", 0.6585, 0.8649, 0.6442], ["O", 0.2649, 0.449, 0.9097], ["O", 0.8092, 0.1684, 0.9614], ["O", 0.3421, 0.6521, 0.6459], ["O", 0.3954, 0.0895, 0.8542], ["O", 0.8392, 0.6427, 0.6467], ["Al", 0.0787, 0.1033, 0.7219], ["O", 0.1555, 0.1611, 0.9148], ["Hf", 0.7285, 0.4929, 0.8385], ["Hf", 0.4711, 0.1501, 0.8947], ["Al", 0.8534, 0.3564, 0.6586], ["O", 0.9839, 0.6958, 0.6983], ["O", 0.7536, 0.8504, 0.9092], ["Hf", 0.2612, 0.7105, 0.7875], ["Hf", 0.8102, 0.2928, 0.9325], ["Al", 0.6677, 0.0686, 0.7252], ["O", 0.4424, 0.7705, 0.9088], ["Al", 0.5782, 0.7438, 0.9213], ["N", 0.4637, 0.3212, 0.9091], ["O", 0.8154, 0.4821, 0.9166], ["O", 0.2392, 0.5128, 0.8066], ["O", 0.3368, 0.1758, 0.6899], ["O", 0.0543, 0.2245, 0.6988]]}, "definitions": "The barrier for holes is the channel's valence edge less the insulator's, and that for electrons is the insulator's conduction edge less the channel's. By our own rule, the glass's valence edge passes over one filled level for every 20 anions, which in oxides usually puts it 0.2 to 0.7 eV under the highest, and with nitrogen can put it further. Its conduction edge passes over up to as many empty levels that are spread over fewer than ten atoms.", "run_times": ["r²SCAN and HSE06 on the channel's crystal (4 atoms): 11 s on 16 vCPUs (Intel Xeon).", "melt, quench and vibrations of the glass with PET-MAD, 6 runs (112 atoms): 1,191 to 1,265 s each on 4 vCPUs (Intel Xeon).", "r²SCAN relaxation of the glass in the DFT code, 6 runs (112 atoms): 150 to 450 s each on 16 vCPUs (AMD EPYC).", "levels of the glass in the DFT code, once with HSE06 and twice with dielectric-dependent PBE0, 6 runs (112 atoms): 351 to 1,227 s each on 16 vCPUs (AMD EPYC, Intel Xeon).", "melt and quench of the insulator on the channel with PET-MAD, 10 runs (294 atoms): 989 to 1,937 s each on 16 vCPUs (AMD EPYC, Intel Xeon).", "r²SCAN relaxation of the stack in the DFT code, 10 runs (384 atoms): 434 to 1,218 s each on 16 vCPUs (AMD EPYC, Intel Xeon)."]}